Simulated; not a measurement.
{"material": "amorphous HfSiO₄", "defect": "Ga in place of Si", "method": "These results are calculated by density functional theory, in the hybrid HSE06 unless a key names another functional. The film is modelled by 6 periodic cells, with no surface, which were chosen from 8 for a low energy, a wide gap and few dangling bonds. First the learned potential PET-MAD-S 1.6 quenched them from the melt at about 70 K/ps, with springs to keep hot anions from pairing. r²SCAN then aged each by keeping whichever of over 100 local disturbances lowered it, and r²SCAN+rVV10 relaxed it to zero stress. Plain r²SCAN then relaxed its atoms once more. Each site is a random Si atom of a cell. The film only relaxes about the defect, and isn't melted or annealed with it, so an impurity that was there during growth may be bonded otherwise. Our plane-wave PAW DFT code relaxed each charge at fixed volume and spin, first in r²SCAN (500 eV) from distorted starts and from the neighbouring charges' structures, and then in HSE06 (450 eV) from the best of those, at Γ. Spin–orbit coupling and zero-point motion are left out. Charged cells have Kumagai and Oba's correction, and vertical levels that of Gake et al., both in our own code, with the film's dielectric constants from perturbation theory in r²SCAN, at Γ in one to three of its cells.", "known_error": "In our tests, mostly on vacancies, H and main-group guests in oxides and nitrides, a site's thermodynamic level in HSE06 moved by 0.05 eV in VASP at the same structures (root mean square), by 0.2 in a cell four times as large, and by 0.2 with 60% more starts, which moved a mean of six sites by 0.1. Most hardly moved, and a few by 1 eV or more. Those starts moved HSE06's vertical levels by 0.4 eV, and formation energies in both HSE06 and r²SCAN by 0.2, apart from two sites in Si₃N₄. Where we compared them, HSE06's gaps of such cells lay from about 1.5 eV under measured ones (SiO₂ and AlN) to about 1 over (Nb₂O₅), so whether a level near an edge is in a real film's gap isn't settled.", "check_against_measurements": "In HSE06, eleven vertical levels in amorphous oxides were 0.9 eV from measured absorption, photoemission and detrapping energies (root mean square), which misses our bar of 0.6, though an absorption also has the attraction that these leave out. The error in a change was 1.2 eV, against 2.1 for predicting none. HSE06's thermodynamic levels in two silicate glasses failed against redox potentials in melts: under 80% of pairs were in order, and changes were worse than predicting none. A melt compensates each charge and these cells don't, and the errors follow the defect's charge, by about 1 eV for each unit.", "definitions": "A level is the Fermi level at which two relaxed charges are equal in energy, whatever barrier lies between them. A vertical level keeps the atoms of its first charge, and has no attraction between electron and hole. Each method's edges are its own highest filled and lowest empty levels of the same cell with nothing added. They can be tail states, and they and the film's own traps can lie on the miscoordinated atoms that a fast quench leaves. U is the level at which a charge gains an electron less that at which it loses one. It is given only at sites where every carrier is on or beside the defect, and the spin on the Ga changes in both steps with no bond between anions made or broken, so its mean needn't be the difference of the mean levels. A carrier counts as spread if under about half of it lies in a sphere of 15 atoms' volume. So small a cell can't hold a shallow, hydrogen-like state. A state with no unpaired electron is spin-restricted. Each method has its own state of each charge, which is the lowest that it found, except that one with a spread carrier has to be 0.7 eV lower to count, and one with a carrier trapped elsewhere 0.5 eV. Charges that weren't tried can be lower, as the film itself can trap further carriers. A bond is any contact within 0.45 Å of the covalent radii's sum that no third atom bridges at over 80°. Formation energies have the Fermi level at the method's own valence edge, and exchange atoms with α-Ga and Si. They leave out what the glass itself gained, where undoing the defect shows a gain. If the Ga held all the change, its formal valence would be the charge plus 4. An atom's spin or share is that in its Voronoi cell.", "charges_tried": ["0", "−1", "−2", "−3"], "site": "5 of 6", "place_angstrom": [2.66, 1.13, 6.41], "bonds_of_the_Si_that_was_there_in_r2scan": "O at 1.61, O at 1.61, O at 1.62, O at 1.62 Å", "the_host_cells_atoms_by_number_of_bonds_in_r2scan": {"Hf": {"5": 5, "6": 9, "7": 4}, "O": {"2": 40, "3": 29, "4": 3}, "Si": {"4": 18}}, "structure_before_relaxing_made_from_the_r2scan_host": {"lattice_angstrom": [[11.917, 0.089, -0.048], [0.1, 10.959, -0.023], [-0.044, -0.022, 11.707]], "positions_angstrom": {"Hf1": [8.77, 1.28, 11.3], "Hf2": [3.52, 7.93, 1.06], "Hf3": [5.63, 10.28, 0.23], "Hf4": [7.26, 10.35, 9.0], "Hf5": [11.68, 1.98, 4.82], "Hf6": [3.83, 9.63, 4.35], "Hf7": [6.43, 8.06, 6.2], "Hf8": [4.87, 8.41, 9.19], "Hf9": [7.52, 6.52, 8.94], "Hf10": [10.15, 3.34, 2.2], "Hf11": [7.11, 8.44, 2.9], "Hf12": [7.24, 3.29, 9.19], "Hf13": [11.33, 5.19, 5.19], "Hf14": [0.29, 3.2, 10.49], "Hf15": [1.76, 10.79, 9.39], "Hf16": [8.92, 8.49, 11.28], "Hf17": [0.06, 0.48, 0.44], "Hf18": [10.35, 4.05, 7.98], "O19": [3.36, 3.97, 8.41], "O20": [3.06, 6.53, 9.05], "O21": [10.43, 0.71, 10.25], "O22": [10.52, 1.32, 3.08], "O23": [12.01, 10.23, 8.63], "O24": [5.75, 6.94, 8.07], "O25": [9.33, 9.65, 9.22], "O26": [10.73, 4.71, 10.14], "O27": [1.11, 6.04, 4.98], "O28": [8.04, 8.33, 4.79], "O29": [8.25, 10.84, 2.82], "O30": [1.53, 7.56, 7.08], "O31": [10.36, 8.79, 5.96], "O32": [9.82, 6.41, 4.9], "O33": [5.85, 2.89, 10.71], "O34": [8.52, 4.91, 8.46], "O35": [10.9, 3.3, 6.06], "O36": [6.68, 6.6, 2.67], "O37": [0.69, 7.6, 9.62], "O38": [2.1, 0.93, 7.92], "O39": [6.04, 6.36, 5.38], "O40": [10.88, 8.17, 11.49], "O41": [10.05, 0.55, 7.5], "O42": [5.52, 9.01, 1.8], "O43": [1.62, 1.9, 5.44], "O44": [7.21, 8.32, 9.88], "O45": [6.12, 0.85, 1.35], "O46": [4.07, 4.96, 10.86], "O47": [11.17, 2.48, 0.46], "O48": [8.79, 6.39, 10.75], "O49": [5.72, 9.12, 4.58], "O50": [7.51, 0.25, 7.24], "O51": [1.34, 0.48, 1.91], "O52": [11.59, 3.72, 3.56], "O53": [8.39, 8.41, 1.4], "O54": [8.7, 1.75, 5.4], "O55": [8.72, 2.66, 7.79], "O56": [5.89, 9.38, 7.68], "O57": [8.45, 2.06, 1.49], "O58": [3.17, 10.62, 5.87], "O59": [5.26, 4.59, 3.55], "O60": [1.71, 7.49, 0.34], "O61": [3.64, 10.64, 0.53], "O62": [10.53, 9.63, 3.43], "O63": [11.61, 11.06, 5.31], "O64": [3.98, 2.03, 6.62], "O65": [7.8, 10.4, 11.31], "O66": [11.17, 5.58, 7.12], "O67": [5.84, 3.29, 7.88], "O68": [8.3, 7.44, 7.07], "O69": [1.64, 4.57, 10.28], "O70": [4.63, 8.21, 11.17], "O71": [11.74, 2.81, 8.69], "O72": [3.7, 0.37, 3.22], "O73": [0.91, 9.76, 11.18], "O74": [3.19, 7.84, 5.03], "O75": [5.96, 4.7, 0.99], "O76": [5.39, 10.35, 9.91], "O77": [4.39, 4.5, 6.05], "O78": [10.21, 10.81, 1.0], "O79": [7.63, 1.3, 9.68], "O80": [8.87, 3.71, 3.67], "O81": [2.84, 9.01, 8.9], "O82": [6.82, 2.05, 3.62], "O83": [2.78, 9.19, 2.49], "O84": [6.51, 5.19, 10.09], "O85": [8.66, 3.46, 10.85], "O86": [9.91, 4.9, 1.0], "O87": [6.94, 3.88, 5.46], "O88": [0.75, 8.63, 4.77], "O89": [1.23, 1.33, 10.74], "O90": [4.13, 6.35, 1.94], "Si91": [8.7, 1.27, 6.96], "Si92": [7.29, 1.24, 2.34], "Si93": [7.84, 2.89, 4.58], "Si94": [0.51, 8.15, 11.15], "Si95": [5.55, 4.38, 11.16], "Si96": [5.65, 4.84, 5.11], "Si97": [10.5, 10.73, 8.84], "Si98": [9.23, 7.66, 5.71], "Si99": [9.9, 10.86, 2.62], "Si100": [9.46, 4.92, 11.15], "Si101": [11.31, 9.56, 4.89], "Si102": [1.93, 7.63, 8.61], "Si103": [4.38, 3.44, 7.26], "Si104": [5.5, 5.56, 2.29], "Si105": [2.92, 10.8, 1.99], "Si106": [3.04, 4.97, 9.63], "Si107": [1.69, 7.47, 5.45], "Ga108": [2.66, 1.13, 6.41]}}, "gap_in_hse06_ev": 5.92, "gap_in_r2scan_ev": 4.71, "levels": [{"charges": "0/−1", "above_valence_edge_in_hse06_ev": 1.1, "below_conduction_edge_in_hse06_ev": 4.82, "above_valence_edge_in_r2scan_ev": 0.35, "notes_on_hse06": ["Here a carrier lies mainly on the film's atoms beyond the defect's first neighbours at charge 0, in a trap that the film has anyway or that the defect made."]}, {"charges": "−1/−2", "above_valence_edge_in_hse06_ev": 4.7, "below_conduction_edge_in_hse06_ev": 1.22, "above_valence_edge_in_r2scan_ev": 3.73}, {"charges": "−2/−3", "above_valence_edge_in_hse06_ev": 4.01, "below_conduction_edge_in_hse06_ev": 1.91, "above_valence_edge_in_r2scan_ev": 3.25}, {"charges": "−1/−3", "above_valence_edge_in_hse06_ev": 4.35, "below_conduction_edge_in_hse06_ev": 1.57, "above_valence_edge_in_r2scan_ev": 3.49}], "vertical_levels": [{"from_charge": "−2", "to_charge": "−1", "above_valence_edge_in_hse06_ev": 2.63, "below_conduction_edge_in_hse06_ev": 3.29}, {"from_charge": "−2", "to_charge": "−3", "above_valence_edge_in_hse06_ev": 6.18, "below_conduction_edge_in_hse06_ev": -0.26, "notes_on_hse06": ["Here it lies within the conduction band."]}, {"from_charge": "−3", "to_charge": "−2", "above_valence_edge_in_hse06_ev": 1.51, "below_conduction_edge_in_hse06_ev": 4.41}], "u_by_charge_in_hse06_ev": {"−2": -0.69}, "states_in_hse06": [{"charge": "0", "unpaired_electrons": 1, "carriers": "some trapped elsewhere in the film", "lowest_of_the_charges_tried_at_fermi_levels": "below 1.10 eV", "formation_energy_in_r2scan_ev": 4.75, "bonds_of_the_added_Ga": "O at 1.75, O at 1.84, O at 1.93, O at 2.07 Å", "atoms_with_most_spin": [{"atom": "O71", "spin": 0.84, "from_the_added_atom_angstrom": 4.1, "bonds": "Hf at 2.03, Hf at 2.21 Å"}, {"atom": "O21", "spin": 0.13, "from_the_added_atom_angstrom": 5.6, "bonds": "Si at 1.68, Hf at 2.24, Hf at 2.36, Hf at 2.37 Å"}], "other_minima": [{"uncorrected_energy_over_this_in_hse06_ev": 0.9, "unpaired_electrons": 1, "carriers": "on or beside the defect"}, {"uncorrected_energy_over_this_in_hse06_ev": 0.99, "unpaired_electrons": 1, "carriers": "on or beside the defect"}], "unpaired_electrons_tried_in_either_method": [1], "starts": {"HSE06": 4, "r²SCAN": 13}, "largest_force_ev_per_angstrom": 0.023, "relaxed_positions_of_atoms_that_moved_over_0.15_angstrom": {"Hf1": [9.53, 1.3, 11.09], "Hf2": [3.5, 8.17, 1.37], "Hf3": [5.15, 10.45, -0.04], "Hf4": [8.03, 10.31, 9.35], "Hf5": [11.53, 1.87, 4.96], "Hf6": [3.83, 9.59, 5.27], "Hf7": [6.18, 7.64, 6.21], "Hf8": [4.61, 8.75, 9.12], "Hf9": [7.77, 6.59, 9.04], "Hf11": [6.86, 8.31, 2.85], "Hf12": [7.25, 3.23, 9.37], "Hf14": [0.55, 3.27, 10.28], "Hf15": [2.64, 11.46, 8.69], "Hf16": [9.2, 8.31, 11.58], "Hf17": [0.85, 0.71, 0.55], "O19": [3.82, 4.78, 8.24], "O20": [3.03, 6.99, 9.1], "O21": [10.85, 2.12, 9.31], "O23": [12.62, 11.27, 8.21], "O24": [5.99, 7.34, 8.4], "O25": [10.17, 10.81, 9.38], "O26": [10.9, 4.7, 10.06], "O27": [1.16, 5.78, 5.33], "O28": [7.76, 8.11, 4.74], "O29": [8.55, 10.76, 2.45], "O30": [1.05, 7.54, 7.29], "O31": [10.06, 8.93, 5.72], "O33": [5.68, 3.06, 10.7], "O35": [10.63, 3.32, 6.06], "O36": [6.38, 6.45, 2.93], "O37": [0.67, 7.9, 9.85], "O38": [4.03, -0.1, 9.87], "O39": [5.49, 5.82, 5.81], "O40": [11.08, 8.2, 11.91], "O41": [10.3, 0.9, 6.95], "O42": [5.45, 9.07, 1.61], "O43": [1.42, 2.32, 5.31], "O44": [8.59, 8.36, 9.57], "O45": [6.41, 0.61, 0.87], "O46": [4.17, 5.39, 10.84], "O47": [11.46, 2.44, 0.23], "O48": [8.96, 6.28, 10.86], "O49": [5.46, 8.76, 4.53], "O50": [7.85, -0.01, 7.45], "O51": [1.44, 0.76, 2.46], "O52": [11.47, 3.71, 3.66], "O53": [8.24, 8.1, 1.49], "O54": [8.38, 1.56, 5.3], "O55": [8.56, 2.56, 7.76], "O56": [4.92, 9.07, 7.0], "O57": [8.72, 1.96, 1.2], "O58": [3.27, 11.15, 6.57], "O59": [4.77, 4.47, 3.58], "O60": [1.76, 7.63, 0.63], "O61": [3.55, 11.06, 1.13], "O62": [10.72, 9.6, 3.21], "O63": [11.94, 10.84, 5.12], "O64": [3.23, 2.27, 8.08], "O65": [8.76, 10.31, 11.31], "O66": [10.88, 5.58, 7.14], "O67": [5.84, 3.09, 7.94], "O68": [8.18, 7.28, 6.95], "O69": [1.84, 4.72, 10.06], "O70": [4.13, 8.59, 11.18], "O71": [12.35, 3.34, 8.21], "O72": [3.62, 0.6, 4.06], "O73": [1.06, 9.92, 11.42], "O74": [2.9, 7.91, 5.51], "O75": [5.75, 4.71, 1.09], "O76": [6.25, 9.66, 10.02], "O77": [4.18, 3.38, 5.95], "O78": [10.87, 11.09, 0.94], "O79": [7.82, 1.32, 9.99], "O80": [8.74, 3.57, 3.52], "O81": [2.62, 9.31, 8.56], "O82": [6.89, 1.79, 3.17], "O83": [2.98, 9.4, 3.04], "O84": [6.66, 5.26, 10.22], "O85": [8.86, 3.47, 10.79], "O86": [10.17, 4.81, 0.98], "O87": [6.66, 3.54, 5.15], "O88": [0.44, 8.18, 4.77], "O89": [1.65, 1.56, 10.56], "O90": [3.95, 6.42, 2.02], "Si92": [7.54, 1.05, 1.89], "Si93": [7.68, 2.65, 4.29], "Si94": [0.65, 8.36, 11.42], "Si95": [5.53, 4.57, 11.19], "Si96": [5.29, 4.38, 5.11], "Si97": [11.11, 11.66, 8.4], "Si98": [9.08, 7.64, 5.59], "Si99": [10.2, 10.9, 2.42], "Si100": [9.68, 4.84, 11.15], "Si101": [11.28, 9.44, 4.74], "Si102": [1.73, 7.96, 8.67], "Si103": [4.31, 3.36, 7.67], "Si104": [5.21, 5.5, 2.39], "Si105": [2.97, 11.0, 2.67], "Si106": [3.19, 5.42, 9.57], "Si107": [1.42, 7.31, 5.72], "Ga108": [3.04, 1.7, 5.54]}}, {"charge": "−1", "unpaired_electrons": 0, "lowest_of_the_charges_tried_at_fermi_levels": "above 1.10 eV and below 4.35 eV", "formation_energy_in_r2scan_ev": 5.1, "correction_included_in_hse06_ev": -0.13, "bonds_of_the_added_Ga": "O at 1.75, O at 1.83, O at 1.94, O at 2.10 Å", "unpaired_electrons_tried_in_either_method": [0], "starts": {"HSE06": 2, "r²SCAN": 15}, "largest_force_ev_per_angstrom": 0.016, "relaxed_positions_of_atoms_that_moved_over_0.15_angstrom": {"Hf1": [9.38, 1.31, 11.23], "Hf2": [3.53, 8.19, 1.35], "Hf3": [5.21, 10.45, -0.09], "Hf4": [8.1, 10.26, 9.2], "Hf5": [11.46, 1.88, 5.05], "Hf6": [3.81, 9.59, 5.24], "Hf7": [6.14, 7.64, 6.18], "Hf8": [4.62, 8.76, 9.1], "Hf9": [7.65, 6.53, 9.06], "Hf11": [6.87, 8.29, 2.84], "Hf12": [7.23, 3.19, 9.35], "Hf13": [11.19, 5.21, 5.15], "Hf14": [0.43, 3.18, 10.13], "Hf15": [2.58, 11.43, 8.71], "Hf16": [9.19, 8.26, 11.53], "Hf17": [0.71, 0.74, 0.5], "O19": [3.78, 4.73, 8.24], "O20": [3.01, 6.94, 9.15], "O21": [10.79, 1.43, 9.75], "O22": [10.52, 1.35, 3.25], "O23": [12.61, 11.14, 8.19], "O24": [5.91, 7.3, 8.36], "O25": [10.09, 10.17, 8.74], "O27": [1.14, 5.78, 5.3], "O28": [7.72, 8.15, 4.75], "O29": [8.52, 10.78, 2.54], "O30": [1.07, 7.49, 7.32], "O31": [10.02, 8.93, 5.76], "O32": [9.75, 6.5, 4.73], "O33": [5.67, 2.97, 10.72], "O34": [8.39, 4.83, 8.49], "O35": [10.53, 3.44, 5.95], "O36": [6.42, 6.41, 2.89], "O37": [0.66, 7.87, 9.86], "O38": [4.0, -0.09, 9.87], "O39": [5.42, 5.82, 5.8], "O40": [11.07, 8.11, 11.91], "O41": [10.33, 1.03, 6.98], "O42": [5.5, 9.05, 1.58], "O43": [1.37, 2.31, 5.31], "O44": [8.43, 8.27, 9.61], "O45": [6.47, 0.59, 0.9], "O46": [4.06, 5.22, 10.86], "O47": [11.38, 2.5, 0.36], "O48": [8.87, 6.24, 10.87], "O49": [5.42, 8.72, 4.48], "O50": [7.77, 0.07, 7.35], "O51": [1.46, 0.75, 2.34], "O53": [8.25, 8.16, 1.47], "O54": [8.44, 1.64, 5.29], "O55": [8.58, 2.59, 7.78], "O56": [4.92, 9.09, 6.96], "O57": [8.67, 2.0, 1.33], "O58": [3.22, 11.11, 6.55], "O59": [4.77, 4.46, 3.57], "O60": [1.78, 7.67, 0.64], "O61": [3.67, 11.02, 1.14], "O62": [10.69, 9.6, 3.27], "O63": [11.89, 10.85, 5.18], "O64": [3.16, 2.23, 8.02], "O65": [8.9, 10.28, 11.15], "O66": [10.8, 5.69, 7.05], "O67": [5.78, 3.04, 7.95], "O68": [8.12, 7.26, 6.93], "O69": [1.73, 4.66, 10.0], "O70": [4.18, 8.58, 11.16], "O71": [12.0, 3.16, 8.24], "O72": [3.57, 0.6, 4.04], "O73": [0.97, 9.92, 11.42], "O74": [2.87, 7.91, 5.5], "O75": [5.71, 4.66, 1.08], "O76": [6.25, 9.68, 9.94], "O77": [4.16, 3.37, 5.93], "O78": [10.78, 11.09, 1.01], "O79": [7.83, 1.25, 9.91], "O80": [8.74, 3.62, 3.51], "O81": [2.63, 9.26, 8.58], "O82": [6.83, 1.82, 3.25], "O83": [2.97, 9.4, 3.02], "O86": [10.1, 4.84, 0.99], "O87": [6.67, 3.6, 5.18], "O88": [0.41, 8.18, 4.83], "O89": [1.6, 1.53, 10.55], "O90": [3.98, 6.44, 2.01], "Si92": [7.5, 1.07, 1.99], "Si93": [7.7, 2.72, 4.31], "Si94": [0.63, 8.34, 11.43], "Si96": [5.27, 4.38, 5.11], "Si97": [11.06, 11.37, 8.41], "Si98": [9.04, 7.65, 5.59], "Si99": [10.17, 10.91, 2.5], "Si100": [9.59, 4.8, 11.16], "Si101": [11.24, 9.45, 4.8], "Si102": [1.74, 7.91, 8.69], "Si103": [4.26, 3.32, 7.66], "Si104": [5.21, 5.48, 2.38], "Si105": [2.99, 11.0, 2.62], "Si106": [3.1, 5.34, 9.58], "Si107": [1.41, 7.3, 5.73], "Ga108": [2.98, 1.67, 5.55]}}, {"charge": "−2", "unpaired_electrons": 1, "carriers": "on or beside the defect", "formation_energy_in_r2scan_ev": 8.82, "correction_included_in_hse06_ev": 0.1, "bonds_of_the_added_Ga": "O at 1.80, O at 1.93, O at 2.12 Å", "atoms_with_most_spin": [{"atom": "Ga108", "spin": 0.59}], "unpaired_electrons_tried_in_either_method": [1], "starts": {"HSE06": 2, "r²SCAN": 21}, "largest_force_ev_per_angstrom": 0.017, "relaxed_positions_of_atoms_that_moved_over_0.15_angstrom": {"Hf1": [9.37, 1.36, 11.23], "Hf3": [5.19, 10.46, -0.07], "Hf4": [8.11, 10.31, 9.19], "Hf5": [11.48, 1.87, 5.04], "Hf6": [3.85, 9.62, 5.33], "Hf7": [6.3, 7.83, 6.17], "Hf8": [4.66, 8.84, 9.07], "Hf9": [7.68, 6.58, 9.04], "Hf11": [6.86, 8.42, 2.81], "Hf12": [7.23, 3.23, 9.34], "Hf14": [0.45, 3.19, 10.18], "Hf15": [2.62, 11.47, 8.6], "Hf16": [9.21, 8.31, 11.52], "Hf17": [0.67, 0.68, 0.43], "O19": [3.92, 4.71, 8.51], "O20": [2.96, 6.92, 9.17], "O21": [10.79, 1.41, 9.77], "O22": [10.54, 1.36, 3.22], "O23": [12.62, 11.13, 8.22], "O24": [5.98, 7.4, 8.32], "O25": [10.09, 10.17, 8.73], "O27": [1.19, 5.79, 5.21], "O28": [7.84, 8.24, 4.7], "O29": [8.51, 10.81, 2.57], "O30": [1.16, 7.5, 7.21], "O31": [10.15, 8.92, 5.75], "O32": [9.81, 6.5, 4.7], "O33": [5.68, 3.06, 10.74], "O35": [10.57, 3.45, 5.97], "O36": [6.47, 6.54, 2.85], "O37": [0.58, 7.93, 9.7], "O38": [4.01, -0.08, 9.82], "O39": [5.71, 6.05, 5.7], "O40": [11.09, 8.07, 11.85], "O41": [10.37, 1.04, 6.99], "O42": [5.43, 9.03, 1.52], "O43": [1.36, 2.24, 5.29], "O44": [8.43, 8.31, 9.61], "O45": [6.46, 0.59, 0.94], "O46": [4.1, 5.37, 11.02], "O47": [11.35, 2.5, 0.36], "O48": [8.89, 6.27, 10.87], "O49": [5.51, 8.88, 4.48], "O50": [7.8, 0.1, 7.34], "O51": [1.4, 0.67, 2.24], "O53": [8.26, 8.27, 1.44], "O54": [8.49, 1.68, 5.29], "O56": [5.02, 9.23, 6.97], "O57": [8.66, 2.03, 1.34], "O58": [3.09, 11.06, 6.55], "O59": [4.97, 4.52, 3.63], "O61": [3.68, 11.14, 1.06], "O62": [10.7, 9.61, 3.24], "O63": [11.93, 10.85, 5.15], "O64": [3.21, 2.28, 7.97], "O65": [8.9, 10.33, 11.13], "O66": [10.87, 5.71, 7.04], "O67": [5.82, 2.98, 7.97], "O68": [8.24, 7.34, 6.92], "O69": [1.78, 4.64, 10.15], "O70": [4.21, 8.58, 11.06], "O71": [12.02, 3.18, 8.28], "O72": [3.43, 0.19, 3.92], "O73": [1.02, 9.82, 11.45], "O74": [2.97, 7.88, 5.4], "O76": [6.27, 9.76, 9.94], "O77": [4.27, 3.88, 6.1], "O78": [10.75, 11.07, 0.98], "O79": [7.82, 1.3, 9.91], "O80": [8.77, 3.65, 3.51], "O81": [2.67, 9.25, 8.52], "O82": [6.85, 1.88, 3.28], "O86": [10.12, 4.87, 1.0], "O87": [6.78, 3.67, 5.27], "O88": [0.51, 8.21, 4.73], "O89": [1.59, 1.53, 10.54], "O90": [4.0, 6.35, 2.04], "Si92": [7.49, 1.11, 2.02], "Si93": [7.73, 2.77, 4.34], "Si94": [0.63, 8.25, 11.31], "Si95": [5.51, 4.57, 11.23], "Si96": [5.42, 4.56, 5.18], "Si97": [11.07, 11.37, 8.41], "Si98": [9.13, 7.68, 5.55], "Si99": [10.16, 10.93, 2.49], "Si100": [9.6, 4.84, 11.17], "Si101": [11.32, 9.45, 4.74], "Si102": [1.76, 7.91, 8.62], "Si103": [4.31, 3.4, 7.67], "Si104": [5.32, 5.52, 2.4], "Si105": [2.89, 10.8, 2.43], "Si106": [3.13, 5.37, 9.73], "Si107": [1.49, 7.3, 5.63], "Ga108": [3.06, 1.64, 5.41]}}, {"charge": "−3", "unpaired_electrons": 0, "carriers": "on or beside the defect", "lowest_of_the_charges_tried_at_fermi_levels": "above 4.35 eV", "formation_energy_in_r2scan_ev": 12.07, "correction_included_in_hse06_ev": 0.51, "bonds_of_the_added_Ga": "O at 1.90 Å", "unpaired_electrons_tried_in_either_method": [0, 2], "starts": {"HSE06": 1, "r²SCAN": 33}, "largest_force_ev_per_angstrom": 0.01, "relaxed_positions_of_atoms_that_moved_over_0.15_angstrom": {"Hf1": [9.35, 1.36, 11.31], "Hf3": [5.19, 10.45, -0.04], "Hf4": [8.12, 10.29, 9.25], "Hf5": [11.48, 1.72, 5.24], "Hf6": [3.87, 9.83, 5.39], "Hf7": [6.25, 7.81, 6.19], "Hf8": [4.67, 8.86, 9.09], "Hf9": [7.66, 6.57, 9.05], "Hf10": [10.3, 3.38, 2.24], "Hf11": [6.79, 8.42, 2.87], "Hf12": [7.22, 3.21, 9.35], "Hf14": [0.43, 3.16, 10.21], "Hf15": [2.66, 11.46, 8.58], "Hf16": [9.17, 8.29, 11.57], "Hf17": [0.67, 0.69, 0.49], "O19": [3.92, 4.75, 8.4], "O20": [2.92, 6.88, 9.2], "O21": [10.79, 1.38, 9.86], "O22": [10.62, 1.41, 3.36], "O23": [12.62, 11.16, 8.27], "O24": [5.95, 7.36, 8.37], "O25": [10.11, 10.14, 8.77], "O27": [1.33, 5.78, 5.31], "O28": [7.82, 8.17, 4.73], "O29": [8.54, 10.88, 2.7], "O30": [1.18, 7.54, 7.24], "O31": [10.09, 8.89, 5.8], "O33": [5.7, 3.0, 10.77], "O35": [10.61, 3.47, 5.93], "O36": [6.45, 6.53, 2.85], "O37": [0.54, 7.92, 9.73], "O38": [4.06, -0.08, 9.84], "O39": [5.61, 6.01, 5.76], "O40": [11.05, 8.04, 11.89], "O41": [10.36, 1.02, 7.07], "O42": [5.39, 9.03, 1.56], "O43": [1.28, 2.33, 5.16], "O44": [8.43, 8.29, 9.64], "O45": [6.48, 0.55, 1.03], "O46": [4.07, 5.28, 10.98], "O47": [11.33, 2.53, 0.42], "O48": [8.84, 6.26, 10.9], "O49": [5.52, 8.88, 4.54], "O50": [7.8, 0.08, 7.38], "O51": [1.44, 0.68, 2.29], "O52": [11.59, 4.12, 3.46], "O53": [8.22, 8.32, 1.5], "O54": [8.5, 1.66, 5.35], "O56": [5.1, 9.26, 7.03], "O57": [8.65, 2.06, 1.4], "O58": [3.16, 11.02, 6.74], "O59": [5.02, 4.5, 3.64], "O61": [3.65, 11.14, 1.01], "O62": [10.71, 9.65, 3.32], "O63": [11.99, 10.72, 5.3], "O64": [3.18, 2.33, 8.16], "O65": [8.93, 10.32, 11.18], "O66": [10.94, 5.71, 7.09], "O67": [5.81, 2.97, 7.99], "O68": [8.2, 7.3, 6.96], "O69": [1.77, 4.59, 10.07], "O70": [4.23, 8.56, 11.08], "O71": [11.96, 3.11, 8.3], "O72": [3.58, 0.14, 3.84], "O73": [0.94, 9.82, 11.48], "O74": [2.91, 8.1, 5.39], "O75": [5.84, 4.71, 1.1], "O76": [6.31, 9.73, 10.0], "O77": [4.28, 3.7, 6.04], "O78": [10.73, 11.12, 1.08], "O79": [7.83, 1.28, 9.95], "O81": [2.67, 9.22, 8.65], "O82": [6.85, 1.92, 3.34], "O83": [2.63, 9.18, 2.41], "O86": [10.06, 4.89, 1.0], "O87": [6.83, 3.71, 5.32], "O88": [0.39, 8.05, 4.75], "O89": [1.56, 1.57, 10.67], "O90": [3.97, 6.31, 2.06], "Si92": [7.5, 1.13, 2.1], "Si93": [7.77, 2.79, 4.4], "Si94": [0.59, 8.25, 11.33], "Si95": [5.49, 4.51, 11.23], "Si96": [5.42, 4.51, 5.22], "Si97": [11.09, 11.35, 8.5], "Si98": [9.09, 7.63, 5.6], "Si99": [10.19, 10.99, 2.6], "Si101": [11.3, 9.38, 4.82], "Si102": [1.75, 7.9, 8.68], "Si103": [4.28, 3.35, 7.66], "Si104": [5.3, 5.5, 2.41], "Si105": [2.93, 10.78, 2.43], "Si106": [3.12, 5.32, 9.67], "Si107": [1.54, 7.34, 5.67], "Ga108": [2.27, 3.1, 3.74]}}]}